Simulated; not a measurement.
{"formula": "Mg3MoN4", "space_group": "C2/m", "property": "infrared spectrum", "method": {"name": "r²SCAN, from the harmonic vibrations at Γ and the Born charges", "program": "dft", "known_error": "In our tests of r²SCAN on 200 measured infrared and Raman lines of 41 crystals, half of the frequencies were within 1.6% and nine in ten within 7%, soft ones worst, but no intensity was compared with a measurement."}, "notes": ["By symmetry, the optical modes are 14Ag + 10Bg, seen in Raman spectra alone; and 9Au + 12Bu, seen in infrared spectra alone.", "Only a few kinds of bond are examined in naming a mode's motion, so it may also stretch others.", "The lines are at their harmonic, transverse frequencies. Stability away from Γ wasn't calculated. Intensities are areas, averaged over directions and for a mole of the formula as it's written. A relative one has the largest as 100, and is null where symmetry forbids the line. Brackets give the direction of the field that is absorbed. Only the main shares of the kinetic energy are given.", "The remaining notes are on the crystal's structure and ground state.", "The gap in r²SCAN is typically 20 to 30% too narrow, by our tests."], "caution": "Some of these results are doubtful; see the notes after them.", "structure": {"cell": {"a": 9.08, "b": 7.12, "c": 6.028, "beta": 90.48}, "sites": [["Mg", "4i", 0.1138, 0, 0.3238], ["Mg", "8j", 0.1175, 0.2678, 0.8317], ["Mo", "4i", 0.3316, 0, 0.6696], ["N", "4i", 0.1247, 0, 0.682], ["N", "4i", 0.3568, 0, 0.3663], ["N", "8j", 0.1234, 0.2755, 0.18]], "relaxed_in": "r²SCAN", "starting_structure": "a calculated one from the Materials Project"}, "values": {"infrared_active_lines": 21, "strongest_line_cm-1": 669, "its_intensity_km_per_mol": 1656, "total_intensity_km_per_mol": 8821, "highest_polar_longitudinal_frequency_cm-1": 916, "lines": [{"frequency_cm-1": 129, "symmetry": "Bg", "relative_intensity": null, "raman_active": true, "kinetic_energy": "Mo 40%, Mg 35%, N 25%"}, {"frequency_cm-1": 137, "symmetry": "Ag", "relative_intensity": null, "raman_active": true, "kinetic_energy": "Mo 72%, N 16%"}, {"frequency_cm-1": 163, "symmetry": "Bg", "relative_intensity": null, "raman_active": true, "kinetic_energy": "Mg 72%, N 19%"}, {"frequency_cm-1": 203, "symmetry": "Au (∥ b)", "relative_intensity": 1, "raman_active": false, "kinetic_energy": "Mg 88%"}, {"frequency_cm-1": 209, "symmetry": "Ag", "relative_intensity": null, "raman_active": true, "kinetic_energy": "Mo 62%, Mg 24%"}, {"frequency_cm-1": 232, "symmetry": "Bu (⊥ b)", "relative_intensity": 0, "raman_active": false, "kinetic_energy": "Mg 63%, Mo 27%"}, {"frequency_cm-1": 257, "symmetry": "Ag", "relative_intensity": null, "raman_active": true, "kinetic_energy": "Mg 68%, N 18%"}, {"frequency_cm-1": 264, "symmetry": "Bg", "relative_intensity": null, "raman_active": true, "kinetic_energy": "Mg 65%, N 26%"}, {"frequency_cm-1": 272, "symmetry": "Bu (⊥ b)", "relative_intensity": 40, "raman_active": false, "kinetic_energy": "Mg 66%, N 26%"}, {"frequency_cm-1": 294, "symmetry": "Bu (⊥ b)", "relative_intensity": 14, "raman_active": false, "kinetic_energy": "N 55%, Mg 40%"}, {"frequency_cm-1": 297, "symmetry": "Bg", "relative_intensity": null, "raman_active": true, "kinetic_energy": "Mg 72%"}, {"frequency_cm-1": 298, "symmetry": "Au (∥ b)", "relative_intensity": 2, "raman_active": false, "kinetic_energy": "Mg 69%, N 16%"}, {"frequency_cm-1": 299, "symmetry": "Ag", "relative_intensity": null, "raman_active": true, "kinetic_energy": "Mg 89%"}, {"frequency_cm-1": 313, "symmetry": "Au (∥ b)", "relative_intensity": 8, "raman_active": false, "kinetic_energy": "N 56%, Mg 44%"}, {"frequency_cm-1": 324, "symmetry": "Bu (⊥ b)", "relative_intensity": 9, "raman_active": false, "kinetic_energy": "Mg 75%, N 16%"}, {"frequency_cm-1": 328, "symmetry": "Au (∥ b)", "relative_intensity": 2, "raman_active": false, "kinetic_energy": "Mg 60%, N 27%"}, {"frequency_cm-1": 335, "symmetry": "Ag", "relative_intensity": null, "raman_active": true, "kinetic_energy": "Mg 74%, N 19%"}, {"frequency_cm-1": 344, "symmetry": "Bu (⊥ b)", "relative_intensity": 13, "raman_active": false, "kinetic_energy": "Mg 64%, Mo 26%"}, {"frequency_cm-1": 344, "symmetry": "Bg", "relative_intensity": null, "raman_active": true, "kinetic_energy": "Mg 83%"}, {"frequency_cm-1": 350, "symmetry": "Ag", "relative_intensity": null, "raman_active": true, "kinetic_energy": "Mg 61%, N 36%"}, {"frequency_cm-1": 373, "symmetry": "Bg", "relative_intensity": null, "raman_active": true, "kinetic_energy": "N 76%, Mg 24%"}, {"frequency_cm-1": 378, "symmetry": "Ag", "relative_intensity": null, "raman_active": true, "kinetic_energy": "Mg 63%, N 36%"}, {"frequency_cm-1": 390, "symmetry": "Au (∥ b)", "relative_intensity": 25, "raman_active": false, "kinetic_energy": "Mg 64%, N 30%"}, {"frequency_cm-1": 391, "symmetry": "Bu (⊥ b)", "relative_intensity": 47, "raman_active": false, "kinetic_energy": "N 58%, Mg 41%"}, {"frequency_cm-1": 409, "symmetry": "Ag", "relative_intensity": null, "raman_active": true, "kinetic_energy": "Mg 89%"}, {"frequency_cm-1": 421, "symmetry": "Bu (⊥ b)", "relative_intensity": 3, "raman_active": false, "kinetic_energy": "Mg 58%, N 34%"}, {"frequency_cm-1": 469, "symmetry": "Bg", "relative_intensity": null, "raman_active": true, "kinetic_energy": "N 77%, Mg 22%"}, {"frequency_cm-1": 479, "symmetry": "Au (∥ b)", "relative_intensity": 1, "raman_active": false, "kinetic_energy": "N 83%, Mg 16%"}, {"frequency_cm-1": 481, "symmetry": "Ag", "relative_intensity": null, "raman_active": true, "kinetic_energy": "N 86%"}, {"frequency_cm-1": 489, "symmetry": "Bu (⊥ b)", "relative_intensity": 6, "raman_active": false, "kinetic_energy": "N 90%"}, {"frequency_cm-1": 493, "symmetry": "Ag", "relative_intensity": null, "raman_active": true, "kinetic_energy": "N 91%"}, {"frequency_cm-1": 511, "symmetry": "Bu (⊥ b)", "relative_intensity": 42, "raman_active": false, "kinetic_energy": "N 82%, Mg 16%"}, {"frequency_cm-1": 527, "symmetry": "Ag", "relative_intensity": null, "raman_active": true, "kinetic_energy": "N 95%"}, {"frequency_cm-1": 539, "symmetry": "Bg", "relative_intensity": null, "raman_active": true, "kinetic_energy": "N 79%, Mg 21%"}, {"frequency_cm-1": 547, "symmetry": "Au (∥ b)", "relative_intensity": 23, "raman_active": false, "kinetic_energy": "N 93%"}, {"frequency_cm-1": 561, "symmetry": "Au (∥ b)", "relative_intensity": 22, "raman_active": false, "kinetic_energy": "N 77%, Mg 21%"}, {"frequency_cm-1": 572, "symmetry": "Bg", "relative_intensity": null, "raman_active": true, "kinetic_energy": "N 94%"}, {"frequency_cm-1": 669, "symmetry": "Bu (⊥ b)", "relative_intensity": 100, "raman_active": false, "kinetic_energy": "N 85%", "motion": "stretches Mo–N"}, {"frequency_cm-1": 705, "symmetry": "Ag", "relative_intensity": null, "raman_active": true, "kinetic_energy": "N 87%", "motion": "stretches Mo–N"}, {"frequency_cm-1": 716, "symmetry": "Bg", "relative_intensity": null, "raman_active": true, "kinetic_energy": "N 80%, Mo 18%", "motion": "stretches Mo–N"}, {"frequency_cm-1": 750, "symmetry": "Au (∥ b)", "relative_intensity": 78, "raman_active": false, "kinetic_energy": "N 85%", "motion": "stretches Mo–N"}, {"frequency_cm-1": 776, "symmetry": "Bu (⊥ b)", "relative_intensity": 89, "raman_active": false, "kinetic_energy": "N 87%", "motion": "stretches Mo–N"}, {"frequency_cm-1": 778, "symmetry": "Ag", "relative_intensity": null, "raman_active": true, "kinetic_energy": "N 86%", "motion": "stretches Mo–N"}, {"frequency_cm-1": 882, "symmetry": "Ag", "relative_intensity": null, "raman_active": true, "kinetic_energy": "N 100%", "motion": "stretches Mo–N"}, {"frequency_cm-1": 887, "symmetry": "Bu (⊥ b)", "relative_intensity": 7, "raman_active": false, "kinetic_energy": "N 98%", "motion": "stretches Mo–N"}]}, "ground_state": {"method": "r²SCAN", "program": "dft", "energy_above_hull_meV_per_atom": 30, "magnetic_order": "none"}, "notes_on_the_results": {"notes": ["The second strongest line, at 776 cm⁻¹, is 89% as strong as the strongest, so a small error could make them change places.", "The Born charges, as means over directions and each element's atoms, are 2.11 for Mg, 3.81 for Mo and −2.54 for N. A line's dipole needn't follow from the mean Born charges, since their principal values run from 1.19 to 2.72 for Mg and from −4.64 to −1.24 for N.", "The remaining notes are on the crystal's structure and ground state.", "The crystal lies 30 meV per atom above another structure of this formula, one from the Materials Project in space group Pmn2_1."]}, "run_times": {"this_property": ["r²SCAN DFPT Γ-point phonons, permittivity and Born charges with their ground state (16 atoms, 90 k-points, further k-points of its own for the field's response): 35 s on 16 vCPUs (AMD EPYC)."]}}